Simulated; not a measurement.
{"formula": "Mn6Si2B", "space_group": "P-62m", "property": "optical response and colour of a metal", "method": {"name": "r²SCAN", "program": "dft", "known_error": "In our tests on 21 metals, its reflectance near 633 nm missed the measured one by 4 percentage points in the median, but by 19 to 28 in copper, TiN and AuAl₂, and in an earlier test by 38 in VN."}, "notes": ["The spectrum is that of independent particles, without local fields or spin–orbit coupling. The free electrons' damping isn't calculated, but taken as 0.1 eV. The transitions between bands are smeared by 0.1 eV, and their lifetimes, which would smooth peaks and dips, are left out.", "A reflectance is a flat surface's at normal incidence, and the colour is that of its mirror reflection in daylight. They and ε are means over polarisations. The film is free-standing and has that mean ε, and the sunlight is AM1.5G. The sphere is far smaller than the wavelength, and a value for a range is a mean over photon energy.", "These are the figures of the magnetic order that is given, and can change much with that order. The plasma energy and colour can be far off if the moments are false.", "The lowest plasmon is taken as the first energy at which ε₁ rises through zero with an ε₂ under 2, or under 5 if that zero is sharp. The strongest peak of energy loss can lie far higher. Over 8 eV ε₁ often grazes zero, so the plasmon can be many eV wide, and another zero could have counted. Its energy hasn't been tested against measurement.", "The remaining notes are on the crystal's structure and ground state.", "r²SCAN can give a metal moments that are too large, or that the real one lacks, and can choose the wrong order.", "r²SCAN's large moments on Mn made several metals' volumes over 5% too large in our tests."], "values": {"unscreened_plasma_energy_of_free_electrons_eV": 3.93, "least_unscreened_plasma_energy_over_polarisations_eV": 3.06, "polarisation_of_plasmon_and_onset": "along c", "lowest_plasmon_eV": 20.19, "interband_onset_eV": null, "reflectance_percent": {"450 nm": 46, "550 nm": 51, "633 nm": 53, "650 nm": 53}, "permittivity_at_633_nm": {"ε1": 0.81, "ε2": 20}, "interband_ε2": {"0.5 eV": 45, "0.75 eV": 23, "1 eV": 25, "1.25 eV": 27, "1.5 eV": 24, "2 eV": 20, "3 eV": 12, "5 eV": 7.8}, "colour_CIELAB": {"L*": 77, "a*": 1, "b*": 6, "C*": 6}, "sunlight_absorbed_by_an_opaque_piece_percent": 45, "daylight_through_a_10_nm_film_percent": 26, "width_of_hyperbolic_range_eV": 0.0, "absorption_of_a_small_sphere_in_water_um2_per_um3": {"400 to 700 nm": 16, "700 to 1350 nm": 5.2}, "mean_interband_ε2_from_800_to_2500_nm": 27}, "structure": {"cell": {"a": 6.371, "c": 3.061}, "sites": [["Mn", "3f", 0.2411, 0, 0], ["Mn", "3g", 0.6031, 0, 0.5], ["Si", "2c", "1/3", "2/3", 0], ["B", "1b", 0, 0, 0.5]], "relaxed_in": "r²SCAN", "starting_structure": "a calculated one from the Alexandria database"}, "ground_state": {"method": "r²SCAN", "program": "dft", "energy_above_hull_meV_per_atom": 38, "magnetic_order": "ferromagnetic"}, "notes_on_the_results": {"notes": ["The free electrons' plasma energy is 3.93 eV (3.1 across c and 5.2 along c). The plasmon is given for light polarised along c, where the crystal conducts best. That polarisation's ε₁ first rises through zero at 0.96 eV, but with an ε₂ of 18 that is too damped to count as a plasmon. The lowest zero that is sharp, or has little loss, is the plasmon at 20.19 eV.", "Up to 8 eV, the mean ε₂ of the transitions between bands has a local peak of 9.7 at 6.2 eV. For light polarised along c, the ε₂ of the transitions between bands is already over 1 at 0.3 eV, the lowest energy that is looked at, so no onset is given. A clear window, in which it stays under 1 just above the plasmon, is looked for only where the plasmon lies under 5 eV.", "The absorption of a small sphere of it in water has no strong, clear peak between 0.5 and 5 eV, but rises to 48 μm² per μm³ by 5 eV. The sphere's plasmon needs ε₁ near −3.5 and a small ε₂.", "From 3.52 eV to 4.51 eV, ε₁ is negative for one polarisation and positive for another, and that is the widest of several such stretches. But to count as hyperbolic it has to be larger in size than ε₂ in both, and no such range is 0.05 eV wide. Within that stretch it comes nearest at 4.22 eV, where ε is −1.9 + 8.6i across c and 1.7 + 8.0i along c."]}, "run_times": {"this_property": ["r²SCAN single point with independent-particle optics (9 atoms, 1,024 k-points, 66 empty bands, spin-polarised): 45 min on 4 vCPUs (AMD EPYC)."]}}